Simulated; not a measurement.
{"what": "The least recoil energy that knocks F off a surface, as in sputtering and in the ion step of plasma atomic layer etching", "surface": "fluorinated α-Al₂O₃(0001), with 5.1 terminal F and 5.1 bridging F per nm²", "kick": "It's given to the F atom, along the outward normal.", "series": "Other records change the material, its ending, the modifier, its coverage, the kicked atoms or the angle.", "method": "Born–Oppenheimer molecular dynamics in plane-wave PAW DFT, with r²SCAN in VASP, a cutoff of 400 eV and no dipole correction. It has Γ alone, Gaussian smearing of 0.08 eV, whose free energy it follows, and the PAW files Al, F and O.", "search": "The kicked atoms are given one common velocity, and the rest start still, at 0 K. Velocity Verlet moves them on VASP's forces, with no thermostat and a time step that keeps each move under about 0.1 Å. As bonds stretch, the electrons are solved again from spin-polarised starts, and a lower state is taken. A trial near the threshold then goes back to about where that state became the lower. The energy that it still gains is added to the outward motion of the kicked atoms and their ligands. A trial ends once the leading atom has turned back, or has come clear, with whatever it carries, by 2.5 Å more than the covalent radii's sum and at least 4 Å, or by 0.8 Å less once it's over the whole slab and pulled by under 0.2 eV/Å. One that does neither in 1.6 ps or 700 steps, or that nears the slab's next image, counts as not leaving. One that is clear counts as leaving if it has energy to spare. That is its kinetic energy along the normal, less the binding that remains and the numerical drift of the total energy, of which a hot molecule, or one with atoms that weren't kicked, is charged only its rise's share. The binding comes from the slab and the fragment calculated apart, each neutral and as it stands. Kicks are tried until one that takes it off and one that doesn't lie within 6%. That assumes that a stronger kick never does less, which can fail where the atom runs into others or can take them with it. Where that seemed likely, a weaker kick was tried too.", "limits": "This is one site and one direction, and counts only the first flight. What leaves is taken to be neutral, and the electrons stay in their lowest state that was found. Their total spin is free to change, which a real flight may be too quick for, and would then cost more. There are no vibrations, which would spread the threshold, and no spin–orbit coupling, which would lower it for a heavy open-shell atom. It isn't the ion energy at which sputtering begins, since an ion passes on only part of its energy, and that has to be turned outwards.", "check_against_measurements": "Three thresholds in r²SCAN were checked against electron-beam damage. A threshold's largest part is the energy to free an atom, which was checked by 24 elements' cohesive energies, without zero-point or spin–orbit terms. In r²SCAN those are a mean of 0.36 eV (6%) off, and the differences between elements 0.51 eV (25%), of which 94% have the right sign. The three thresholds meet the marks that were set beforehand, and those differences miss theirs, of 20%. Neither check has a surface of this sort, so it's unchecked.", "slab": "Al₅₆F₂₈O₇₀, over 137 Å². The slab was cut from the bulk crystal, with 4 Al–O₃–Al layers, of which the lowest is held. Some of the top layer's O were each exchanged for two F, at places that were sought with the learned potential PET-MAD and ranked in r²SCAN+rVV10. Its back has the same ending, which is held too. Its lattice is r²SCAN+rVV10's, from our DFT code. Its free atoms were relaxed in r²SCAN in VASP, to a largest force of 0.04 eV/Å.", "threshold_in_r²SCAN": {"eV": 8.01, "between_eV": [7.683, 8.106], "found": "where the spare energy vanishes, by interpolation", "the_F_leaves_just_above_it_as": "F", "ratio_to_the_frozen_removal_energy": 1.15}, "the_kicked_atoms": {"about": "In r²SCAN, before the kick. Bonds are judged by distance, up to 1.25 times the covalent radii's sum, but none is counted between a compound's cations, and only one for an H on a non-metal. Bader's charges scatter by about 0.1 e between like atoms.", "kicked_mass_Da": 19.0, "depth_of_the_F_under_the_highest_atom_Å": 0.0, "bonds_to_the_rest_Å": {"F–Al": [1.63]}, "Bader_charges_e": {"the_kicked_F": -0.83, "mean_of_the_atoms_that_hold_it": {"Al": 2.5}}, "the_slab's_gap_on_these_k_points_eV": 6.56}, "frozen_removal_energy": {"about": "The energy to take the kicked atoms far away with every atom frozen, theirs and the slab's, as single points on the r²SCAN structure. The slab and the free atoms are each neutral, and each the lowest that a few starting spins led to. The other methods start from r²SCAN's electronic states, and only rVV10 has long-range dispersion. Nothing relaxes, so it's more than a desorption energy.", "eV": {"r²SCAN": 6.98, "r²SCAN+rVV10": 7.0, "PBEsol": 7.23, "RPBE": 6.73, "HSE06": 6.8}, "the_methods": "agree that it costs energy", "spread_eV": 0.5, "spread_%_of_r²SCAN's": 7.2, "moments_in_r²SCAN_μB": {"free F": 1, "the slab that is left": 1.0}}, "trials_in_r²SCAN": [{"kick_eV": 7.683, "outcome": "F comes clear, but would fall back", "after_fs": 89, "steps_calculated": 44, "highest_rise_Å": 2.84, "kinetic_energy_along_the_normal_eV": 0.08, "binding_that_remains_eV": 0.46, "spare_eV": -0.46, "gained_by_changes_of_spin_state_eV": 0.02, "drift_of_the_total_energy_%_of_the_kick": 1.0}, {"kick_eV": 8.106, "outcome": "F leaves", "after_fs": 69, "steps_calculated": 39, "highest_rise_Å": 3.0, "kinetic_energy_along_the_normal_eV": 0.55, "binding_that_remains_eV": 0.35, "spare_eV": 0.13, "gained_by_changes_of_spin_state_eV": 0.01, "drift_of_the_total_energy_%_of_the_kick": 0.9}, {"kick_eV": 10.07, "outcome": "F leaves", "after_fs": 46, "steps_calculated": 35, "highest_rise_Å": 3.12, "kinetic_energy_along_the_normal_eV": 2.75, "binding_that_remains_eV": 0.19, "spare_eV": 2.48, "gained_by_changes_of_spin_state_eV": 0.12, "drift_of_the_total_energy_%_of_the_kick": 0.8}], "the_slowest_flight_that_left": {"about": "In r²SCAN, after the kick of 8.106 eV. The rise, the kinetic energy and the pull are along the normal, for the centre of mass of the kicked atoms with any ligands that hung on them, less any that have broken away. Their moment is that within the PAW spheres, which hold only part of it.", "columns": ["fs", "rise_Å", "kinetic_energy_eV", "the_cell's_potential_energy_eV", "pull_back_eV_per_Å", "moment_μB"], "rows": [[6.21, 0.53, 6.15, 1.92, 4.83, 0.0], [13.74, 1.06, 3.81, 4.01, 3.93, 0.0], [21.71, 1.5, 2.32, 5.36, 2.67, 0.31], [34.32, 2.03, 1.27, 6.55, 1.44, 0.54], [50.98, 2.55, 0.76, 7.08, 0.66, 0.65], [68.98, 3.0, 0.55, 7.17, 0.32, 0.66]], "hardest_pull_eV_per_Å": 4.88, "at_a_rise_of_Å": 0.45, "as_F_comes_clear": {"angle_from_the_normal_deg": 11, "kinetic_energy_of_its_sideways_motion_eV": 0.02, "kinetic_energy_of_the_slab_eV": 0.44, "largest_move_of_an_atom_of_the_slab_Å": 0.34}}, "least_energy_of_a_particle_that_could_give_the_kick": {"about": "By the kinematics of one elastic head-on collision, from the r²SCAN threshold. They hold only for one direct hit from behind the atom, as by an electron that has crossed a thin foil, and aren't thresholds for a plasma's ions.", "an_ion_eV": {"He": 13.9, "Ne": 8.02, "Ar": 9.17, "Kr": 13.3, "Xe": 18.1}, "an_electron_keV": 65.2}, "tests_of_the_method": {"The frozen removal energy in r²SCAN on a shifted 2×2 mesh": {"eV": 6.98, "difference_eV": 0.0, "difference_%": 0.0}}, "structure": {"about": "In Å, with atoms counted from 0.", "cell": [[12.576, 0.0, 0.0], [-6.288, 10.891, 0.0], [0.0, 0.0, 25.1]], "symbols": ["F", "F", "F", "F", "F", "F", "F", "Al", "Al", "Al", "Al", "Al", "Al", "Al", "F", "F", "F", "F", "F", "F", "F", "O", "O", "O", "O", "O", "O", "O", "O", "O", "O", "O", "O", "O", "O", "Al", "Al", "Al", "Al", "Al", "Al", "Al", "Al", "Al", "Al", "Al", "Al", "Al", "Al", "O", "O", "O", "O", "O", "O", "O", "O", "O", "O", "O", "O", "O", "O", "O", "O", "O", "O", "O", "O", "O", "Al", "Al", "Al", "Al", "Al", "Al", "Al", "Al", "Al", "Al", "Al", "Al", "Al", "Al", "O", "O", "O", "O", "O", "O", "O", "O", "O", "O", "O", "O", "O", "O", "O", "O", "O", "O", "O", "O", "O", "Al", "Al", "Al", "Al", "Al", "Al", "Al", "Al", "Al", "Al", "Al", "Al", "Al", "Al", "O", "O", "O", "O", "O", "O", "O", "O", "O", "O", "O", "O", "O", "O", "F", "F", "F", "F", "F", "F", "F", "Al", "Al", "Al", "Al", "Al", "Al", "Al", "F", "F", "F", "F", "F", "F", "F"], "positions": [[6.331, 10.783, 2.0], [-0.848, 4.56, 2.0], [2.74, 7.672, 2.0], [-1.755, 9.225, 2.0], [3.639, 3.002, 2.001], [7.23, 6.113, 2.001], [8.126, 1.446, 2.001], [-1.766, 9.503, 3.603], [0.031, 0.167, 3.603], [3.624, 3.28, 3.603], [-0.867, 4.836, 3.604], [7.217, 6.391, 3.604], [2.726, 7.947, 3.604], [8.114, 1.724, 3.604], [6.639, 9.364, 4.318], [3.046, 6.253, 4.318], [-1.444, 7.808, 4.318], [-0.547, 3.14, 4.318], [7.538, 4.697, 4.318], [3.944, 1.584, 4.319], [8.436, 0.03, 4.319], [9.409, 2.628, 4.357], [1.325, 1.072, 4.357], [-0.472, 10.407, 4.357], [0.427, 5.74, 4.357], [-4.065, 7.296, 4.357], [4.918, 4.184, 4.357], [4.02, 8.852, 4.357], [-3.267, 9.957, 4.384], [-2.368, 5.29, 4.385], [11.106, 0.622, 4.385], [1.225, 8.402, 4.385], [2.123, 3.734, 4.385], [5.716, 6.846, 4.385], [6.614, 2.178, 4.385], [9.102, 4.145, 5.221], [1.017, 2.589, 5.221], [5.508, 1.033, 5.221], [0.118, 7.257, 5.221], [3.712, 10.369, 5.221], [-4.372, 8.813, 5.221], [4.61, 5.701, 5.221], [2.662, 0.47, 5.54], [10.747, 2.026, 5.539], [-2.727, 6.694, 5.54], [5.357, 8.249, 5.54], [1.764, 5.138, 5.539], [0.866, 9.805, 5.541], [6.255, 3.582, 5.54], [9.609, 0.9, 6.466], [-4.763, 10.234, 6.466], [4.22, 7.123, 6.466], [5.118, 2.456, 6.466], [8.711, 5.567, 6.466], [0.627, 4.011, 6.466], [-0.272, 8.679, 6.466], [6.984, 7.889, 6.467], [7.882, 3.222, 6.467], [4.289, 0.11, 6.467], [-0.202, 1.666, 6.466], [-1.101, 6.333, 6.467], [2.493, 9.445, 6.467], [3.391, 4.778, 6.467], [5.916, 5.194, 6.486], [10.407, 3.638, 6.486], [2.323, 2.082, 6.487], [5.017, 9.861, 6.487], [1.424, 6.75, 6.487], [6.814, 0.526, 6.487], [-3.067, 8.305, 6.486], [3.607, 3.122, 7.298], [0.015, 0.01, 7.298], [2.71, 7.789, 7.299], [7.201, 6.233, 7.298], [-1.782, 9.345, 7.298], [-0.884, 4.677, 7.298], [8.099, 1.566, 7.298], [8.969, 4.142, 7.817], [-4.505, 8.81, 7.818], [0.884, 2.587, 7.818], [4.477, 5.698, 7.818], [5.376, 1.031, 7.818], [-0.014, 7.254, 7.818], [3.579, 10.366, 7.818], [5.763, 6.738, 8.629], [-2.322, 5.182, 8.629], [11.152, 0.515, 8.629], [6.661, 2.071, 8.629], [1.271, 8.294, 8.629], [2.17, 3.627, 8.629], [-3.22, 9.85, 8.629], [6.559, 9.475, 8.652], [3.864, 1.696, 8.652], [7.458, 4.807, 8.651], [-0.627, 3.251, 8.652], [-1.525, 7.919, 8.652], [2.966, 6.363, 8.652], [8.356, 0.14, 8.652], [4.695, 4.041, 8.65], [1.102, 0.93, 8.65], [9.186, 2.486, 8.65], [-0.695, 10.265, 8.65], [3.797, 8.709, 8.65], [0.204, 5.597, 8.65], [8.288, 7.153, 8.649], [10.812, 2.126, 9.583], [-2.662, 6.794, 9.582], [2.728, 0.57, 9.583], [5.422, 8.349, 9.583], [0.931, 9.905, 9.583], [6.321, 3.682, 9.583], [1.829, 5.238, 9.583], [12.459, 0.006, 9.889], [2.577, 7.785, 9.89], [7.069, 6.229, 9.89], [-1.914, 9.341, 9.89], [-1.016, 4.673, 9.89], [3.476, 3.118, 9.889], [7.967, 1.562, 9.89], [5.059, 9.758, 10.734], [10.449, 3.535, 10.734], [2.365, 1.979, 10.734], [-3.025, 8.202, 10.734], [5.958, 5.091, 10.734], [6.856, 0.423, 10.734], [1.466, 6.647, 10.734], [-0.42, 1.524, 10.76], [6.766, 7.747, 10.76], [2.274, 9.303, 10.76], [-2.217, 10.859, 10.76], [-1.319, 6.192, 10.76], [3.173, 4.636, 10.759], [7.664, 3.08, 10.76], [8.635, 5.678, 10.8], [0.551, 4.122, 10.801], [9.534, 1.01, 10.8], [5.042, 2.566, 10.801], [-0.348, 8.789, 10.8], [-4.839, 10.345, 10.801], [4.144, 7.234, 10.8], [8.952, 3.986, 11.523], [-4.522, 8.653, 11.524], [3.562, 10.209, 11.523], [5.359, 0.874, 11.523], [0.867, 2.43, 11.524], [-0.031, 7.097, 11.523], [4.46, 5.542, 11.523], [8.935, 4.261, 13.13], [3.546, 10.483, 13.13], [0.851, 2.705, 13.13], [-0.047, 7.372, 13.13], [-4.54, 8.926, 13.131], [5.342, 1.148, 13.13], [4.444, 5.817, 13.13]], "held_atoms": [0, 1, 2, 3, 4, 5, 6, 7, 8, 9, 10, 11, 12, 13, 14, 15, 16, 17, 18, 19, 20, 21, 22, 23, 24, 25, 26, 27, 28, 29, 30, 31, 32, 33, 34, 35, 36, 37, 38, 39, 40, 41], "kicked_atoms": [147], "direction_of_the_kick": [0, 0, 1], "moves_of_over_0.2_Å_by_the_end_of_the_trial_at_8.106_eV": {"O 120": [0.02, -0.03, 0.21], "O 132": [-0.01, -0.02, 0.23], "F 133": [-0.1, -0.02, 0.32], "Al 140": [0.03, -0.1, 0.27], "F 147": [0.02, -0.25, 3.0]}}, "run_times": ["r²SCAN relaxation in VASP (154 atoms): 549 s on 32 vCPUs (AMD EPYC).", "single point in VASP (r²SCAN), 7 runs (153 to 154 atoms): 109 to 674 s each on 32 vCPUs (AMD EPYC, Intel Xeon).", "single points of a free atom or molecule in VASP, in several spin states (r²SCAN) (1 atoms): 45 s on 16 vCPUs (AMD EPYC).", "a leg of a r²SCAN trajectory in VASP, 4 runs (154 atoms): 4,160 to 4,765 s each on 32 vCPUs (AMD EPYC, Intel Xeon).", "single points in VASP (r²SCAN, r²SCAN+rVV10, PBEsol, RPBE), 2 runs (153 to 154 atoms): 212 to 468 s each on 32 vCPUs (AMD EPYC, Intel Xeon).", "single points of a free atom or molecule in VASP, in several spin states (r²SCAN, r²SCAN+rVV10, PBEsol, RPBE) (1 atoms): 59 s on 16 vCPUs (AMD EPYC).", "r²SCAN single point in VASP, with Bader's charges by critic2 (154 atoms): 154 s on 32 vCPUs (AMD EPYC).", "single points in VASP (r²SCAN, HSE06), 2 runs (153 to 154 atoms): 1,091 to 1,744 s each on 32 vCPUs (AMD EPYC, Intel Xeon).", "single points of a free atom or molecule in VASP, in several spin states (r²SCAN, HSE06) (1 atoms): 47 s on 16 vCPUs (AMD EPYC)."]}